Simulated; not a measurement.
{"formula": "Li2MgHfSe4", "space_group": "P2/m", "property": "Bader charges", "method": {"name": "r²SCAN, with Bader's analysis of the density", "program": "our DFT code", "known_error": "In our tests on over 100 crystals, our DFT code's and VASP's mean charges of an element differed by 0.01 e in the median, and by about 0.3 e at most, in perchlorates, where our DFT code's match a calculation with all the electrons."}, "notes": ["Sites are numbered by element in the order of the structure's list, and are given only where an element's atoms differ by 0.05 e or more.", "A Bader charge is not an oxidation state: in a salt it's usually smaller, and in an alloy it also counts how the atoms share the space.", "Our own script averages the atoms' charges, and gives any maximum of the density on a bond between two like atoms of a non-metal or metalloid to those atoms.", "The values leave out spin–orbit coupling.", "The remaining notes are on the crystal's structure and ground state.", "The gap in r²SCAN is typically 20 to 30% too narrow, by our tests.", "With spin–orbit coupling a gap in r²SCAN is usually too narrow, so it needn't be nearer the real one than the gap without."], "structure": {"cell": {"a": 6.672, "b": 3.85, "c": 6.752, "beta": 108.84}, "sites": [["Li", "1a", 0, 0, 0], ["Li", "1e", 0.5, 0.5, 0], ["Mg", "1f", 0, 0.5, 0.5], ["Hf", "1g", 0.5, 0, 0.5], ["Se", "2m", 0.2508, 0, 0.7374], ["Se", "2n", 0.2601, 0.5, 0.2575]], "relaxed_in": "r²SCAN", "starting_structure": "a calculated one from the Alexandria database"}, "values": {"mean_charges_e": {"Li": 0.91, "Mg": 1.69, "Hf": 2.14, "Se": -1.41}, "charges_of_unlike_sites_e": {"Se1": -1.46, "Se2": -1.36}, "mean_basin_volumes_Å3": {"Li": 3.9, "Mg": 6.0, "Hf": 13.2, "Se": 34.3}}, "ground_state": {"method": "r²SCAN", "program": "our DFT code", "energy_above_hull_meV_per_atom": 17, "magnetic_order": "none"}, "run_times": {"this_property": ["Our DFT code, r²SCAN single point with Bader charges (8 atoms, 240 k-points): 21 s on 4 vCPUs (Intel Xeon)."]}}